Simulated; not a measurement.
{"formula": "Si3P4", "space_group": "P-43m", "property": "point defect", "of": {"defect": "Si on P's site"}, "method": {"name": "HSE06 supercell at one k-point, with the atoms held where r²SCAN left them after a search in PBEsol, and corrected for its size", "program": "VASP 6.6.1, with our DFT code for the band gap and the permittivities, and pydefect 0.10.1 for the correction"}, "notes": ["Only the nearest neighbours are listed, so longer bonds may be left out."], "values": {"host_band_gap_eV": 1.02, "stable_charges": [1, 0], "transition_levels": [{"charges": "+1/0", "above_valence_band_eV": 0.5, "below_conduction_band_eV": 0.52}]}, "structure": {"cell": {"a": 5.083}, "sites": [["Si", "3c", 0, 0.5, 0.5], ["P", "4e", 0.2274, 0.2274, 0.2274]], "relaxed_in": "r²SCAN", "starting_structure": "a calculated one from the Alexandria database"}, "ground_state": {"method": "r²SCAN", "program": "our DFT code", "energy_above_hull_meV_per_atom": 31, "magnetic_order": "none"}, "notes_on_the_results": {"notes": ["Charges from +3 to −1 were calculated, in a supercell of 56 atoms whose images lie 10.2 Å apart. There, at one mean-value k-point, away from Γ, VASP relaxed 16 defect structures with PBEsol, and then, with r²SCAN, the best at each charge that the defect held. A relaxation stops, often at its first step in the second functional, once it is predicted to gain under 4 meV more in the first or 8 meV in the second, and that gain is counted. One that runs out of steps may have up to 50 meV left. The size correction (after Kumagai and Oba) uses a static permittivity of 13.1.", "VASP then ran HSE06 on four of the defect's structures and on the perfect cell, with the atoms held. Those are the states that were stable in r²SCAN or might become so, and the hybrid hasn't tested any other charge. The valence-band top is the perfect cell's highest level, moved by r²SCAN's step from its k-point to the true top, and the gap of 1.0 eV is HSE06's by our DFT code.", "As the Fermi level rises through the gap, the defect's charge goes from +1 to 0. (+1/0) lies 0.50 eV above the valence-band top and 0.52 eV below the conduction-band bottom. No negative state was found to be stable in the gap (though the crossing (0/−1) lies only 0.03 eV inside the conduction band).", "Counting from the valence-band top, the study from r²SCAN's energies, in the same gap, has (+1/0) at 0.54 eV.", "At a charge of 0, with one unpaired electron and 45% of the atoms' spin on one Si, it has 3 Si at 2.35 Å, where P had 3 Si at 2.27 Å. At a charge of +1, it has 3 Si at 2.42 Å and 3 P at 2.88 Å, where P had 3 Si at 2.27 Å, and lies 0.4 Å off the site.", "The remaining notes are on the crystal's structure and ground state.", "At its size, the gap in r²SCAN is typically 20 to 40% too narrow, by our tests, and can be under half the real one."], "on_the_method": {"known_error": "This sort of defect wasn't checked systematically, but donors' levels deeper than 0.1 eV were 0.3 eV from measured ones on average, and anion vacancies' 0.5 eV."}}, "run_times": {"this_property": ["Our DFT code, r²SCAN single point (7 atoms, 5×5×5 k-mesh): 3 s on 4 vCPUs (Intel Xeon 6975P-C).", "Our DFT code, HSE06 single point with band energies (7 atoms, 108 k-points, bands at 2 k-points): 15 s on 16 vCPUs (AMD EPYC).", "Our DFT code, r²SCAN single point with band energies (7 atoms, 128 k-points, bands at 4 k-points): 4 s on 4 vCPUs (AMD EPYC).", "Our DFT code, r²SCAN DFPT Γ-point phonons, permittivity and Born charges with their ground state (7 atoms, 500 k-points, 14×14×14 k-mesh for the density and further k-points of its own for the field's response): 45 s on 16 vCPUs (AMD EPYC).", "pydefect, finite-size charge corrections, 20 runs: 2 to 3 s each on 4 vCPUs (AMD EPYC), summing to 45 s.", "Its runs, timed or not, include those on the perfect crystal, and the semilocal search for the defect's structures."]}}